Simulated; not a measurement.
{"formula": "HfRu", "space_group": "Pm-3m", "property": "Raman spectrum", "method": {"name": "harmonic modes at Γ, from force constants by perturbation theory in r²SCAN", "program": "The DFT code, with our own scripts for the modes and their symmetries", "known_error": "In our tests on 8 metals, half of 23 measured Raman lines were met within 2.1%, but three were 13 to 15% off."}, "notes": ["The k-points can move a metal's low modes far: in our tests a denser mesh raised one by half in one metal, and made a large imaginary one real in another.", "The values leave out spin–orbit coupling."], "values": {"lines_allowed_by_symmetry": 0, "strongest_line_cm-1": null, "strongest_line_percent_of_area": null, "strongest_line_efficiency_1e-9_per_cm_per_sr": 0, "total_efficiency_1e-9_per_cm_per_sr": 0, "lines": [], "optical_modes_by_where_symmetry_allows_them": {"infrared": "T1u"}}, "structure": {"cell": {"a": 3.231}, "sites": [["Hf", "1a", 0, 0, 0], ["Ru", "1b", 0.5, 0.5, 0.5]], "relaxed_in": "r²SCAN", "starting_structure": "a measured one from the Crystallography Open Database"}, "ground_state": {"method": "r²SCAN", "program": "dft", "energy_above_hull_meV_per_atom": 0, "magnetic_order": "none"}, "notes_on_the_results": {"notes": ["There is no first-order Raman line. Weaker scattering by pairs of phonons isn't calculated.", "A separate calculation of its harmonic spectrum, by frozen waves, found no imaginary mode at its own wavevectors."]}, "run_times": {"this_property": ["r²SCAN DFPT Γ-point phonons with their ground state (2 atoms, 6,912 k-points): 46 s on 16 vCPUs (AMD EPYC)."]}}